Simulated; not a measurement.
{"formula": "Ir2SnSb", "space_group": "Pmc2_1", "property": "Bader charges", "method": {"name": "r²SCAN, with Bader's analysis of the density", "program": "our DFT code", "known_error": "In our tests on over 100 crystals, our DFT code's and VASP's mean charges of an element differed by 0.01 e in the median, and by about 0.3 e at most, in perchlorates, where our DFT code's match a calculation with all the electrons."}, "notes": ["Sites are numbered by element in the order of the structure's list, and are given only where an element's atoms differ by 0.05 e or more.", "A Bader charge is not an oxidation state: in a salt it's usually smaller, and in an alloy it also counts how the atoms share the space.", "Our own script averages the atoms' charges, and gives any maximum of the density on a bond between two like atoms of a non-metal or metalloid to those atoms.", "Electrons between the atoms, as in an electride, count as an atom's unless the density has a maximum there.", "The values leave out spin–orbit coupling."], "structure": {"cell": {"a": 3.984, "b": 6.685, "c": 5.72}, "sites": [["Ir", "2a", 0, 0.0327, 0], ["Ir", "2b", 0.5, 0.4657, 0.0075], ["Sn", "2a", 0, 0.34, 0.2966], ["Sb", "2b", 0.5, 0.1662, 0.707]], "relaxed_in": "r²SCAN", "starting_structure": "a calculated one from the Open Quantum Materials Database"}, "values": {"mean_charges_e": {"Ir": -0.81, "Sn": 0.92, "Sb": 0.7}, "charges_of_unlike_sites_e": {"Ir1": -0.76, "Ir2": -0.86}, "mean_basin_volumes_Å3": {"Ir": 20.6, "Sn": 16.5, "Sb": 18.4}}, "ground_state": {"method": "r²SCAN", "program": "our DFT code", "energy_above_hull_meV_per_atom": 21, "magnetic_order": "none"}, "run_times": {"this_property": ["Our DFT code, r²SCAN single point with Bader charges (8 atoms, 588 k-points): 44 s on 4 vCPUs (AMD EPYC)."]}}